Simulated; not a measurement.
{"reaction": "[SbOF₃(OH)₂]²⁻ + 2 H⁺ + 2 e⁻ ⇌ [SbF₃(OH)₂]²⁻ + H₂O", "what": "Reduction of Sb(V) with 3 × fluoride, at a net charge of −2, to Sb(III), with a proton for each electron", "ligand": {"name": "fluoride", "as_a_neutral_molecule": "HF", "SMILES_without_its_movable_protons,_and_with_its_donors_numbered": "[F-:1]"}, "about": "An equilibrium in water at 25 °C and infinite dilution, of the sort that decides what wet etches, cleans and polishes dissolve and keep in solution. A complex here has one central atom, and is given in its lowest form found, with whatever number of bound waters that has. Ions and ligands are crossed to fill series, so many of these species would really precipitate, polymerise or react further, or form too slowly to be seen, and none of that is considered.", "series": ["Reduction of M(V) with 3 × fluoride, at a net charge of −2, to M(III), with a proton for each electron", "Reduction of Sb(V) with 3 × L, at a net charge of −2, to Sb(III), with a proton for each electron", "Reduction of Sb(V) with n × fluoride, at a net charge of −2, to Sb(III), with a proton for each electron", "Reduction of Sb(V) with 3 × fluoride, at a net charge of q, to Sb(III), with a proton for each electron"], "method": {"solvent": "There are two models of the water, both inside a continuum. The fuller one gives each solute 12 explicit outer waters, beyond any that are bound to its centre. The other has no outer waters. The continuum has no hydrogen bonds, and hydrates small or highly charged ions too weakly, so without outer waters a reaction that neutralises charge is often too favourable by many powers of ten.", "structures": "The learned potential OrbMol-v2, with a cheap continuum and corrections from DFT, searched the number of bound waters, the donors, the protons' places, the shape and the conformation. The lowest forms were then relaxed in B3LYP-D4 by PySCF, in C-PCM water with SMD's radii, with def2-SVP on H to F, def2-TZVP on heavier atoms (less the main groups' f functions), and diffuse functions on N, chalcogens and halogens. They were ranked by their free energy in ωB97M-V, the main method, less 8 kJ/mol for each bound water, which is our estimate of its gain from outer waters. The lowest was given outer waters, as were any close second and any likely form with one or two more bound waters, which may last only among outer ones. The lowest of those was then taken, by that method and the potential's vibrations, or by DFT's own where those were in doubt. It's used in every method. The model with no outer waters uses the form from which that cluster was begun, which needn't be its own lowest. Except under its clusters, a species is described below as it is with no outer waters.", "outer_waters": "The learned potential searched about 250 arrangements of the outer waters on that form, and B3LYP-D4 relaxed the whole of the likeliest cluster in which the solute keeps its protons and ligands. Its vibrations are from one-sided differences of DFT's forces, less the potential's estimate of their anharmonic error. A solute X has the chemical potential of X(H₂O)₁₂, less that of (H₂O)₁₂ at a twelfth of the liquid's concentration. One minimum so stands for the liquid's many arrangements. Bound waters may come off as it relaxes, which leaves more than 12 outer ones, and those further ones are subtracted at water's own chemical potential. The solute's conformation isn't searched again among the waters, so it may keep an inner hydrogen bond that they would really open. A free ligand, or an ion with only water's ligands, usually has the mean of two or three independent searches. Any CCSD(T) value with outer waters is ωB97M-V's, plus what CCSD(T) changes in the reaction without them, in which each proton is for this counted as H₃O⁺ less H₂O. There is none if a species has another form among the waters.", "free_energies": "All methods share the terms for nuclear motion: a rigid rotor with B3LYP-D4's unscaled harmonic vibrations, from differences of its forces, with Grimme's free-rotor entropy for modes under about 100 cm⁻¹. Small imaginary wavenumbers, which waters' nearly free turns often give, count as real. The terms include the spin's multiplicity and the symmetry number, which for a complex and its clusters is that of its donors on the nearest ideal polyhedron, halved if it's chiral and its ligand isn't. A linear complex has the whole molecule's, if that is larger. Other forms, conformers and orbital degeneracy aren't counted. Solutes are at 1 mol/L, and water is the pure liquid.", "energies": "Final energies are single points by PySCF, in the def2-TZVPD basis with density fitting, in SMD's continuum of water at 25 °C, with SMD18's radii for Br and I and at least 2 Å for each metal. Elements past Kr have def2's scalar-relativistic core potentials, and there is no other relativity, no spin–orbit coupling and no counterpoise correction. The second continuum is C-PCM, with 1.2 times the van der Waals radii (1.32 Å for H, and at least 2.4 Å for metals) and no surface tensions. The values in a vacuum are on the same structures. There most ions with two or more negative charges don't bind their last electrons, which only the basis holds in. CCSD(T) is a composite estimate of its basis limit in a vacuum, with ωB97M-V's solvation energy added: Hartree–Fock in quadruple zeta, MP2's correlation extrapolated from triple and quadruple zeta (both by PySCF), and Psi4's DLPNO-CCSD(T) less its local MP2 in triple zeta, with its normal cut-offs, but for a tight one on pairs and looser ones on triples. The bases are jun-cc-pV(n+d)Z for H, B to F and Al to Cl, cc-pwCVnZ for the d block, and aug-cc-pwCVnZ less its highest diffuse shell for the heavier p block, with core potentials from Cu on. The d block's outer cores and the heavier p block's d shells are correlated, and other cores are frozen. On 14 small reactions of ours, the local approximation was 0.014 eV (0.6% of their mean size) from canonical CCSD(T) on average, and at most 0.04 eV (3%), and bound every complex a little too weakly.", "water": "With outer waters, a water molecule's chemical potential is the step from (H₂O)₁₂ to (H₂O)₁₃, by the means of about 16 searches of each. Without them, it's that of one molecule in the continuum, at 55.34 mol/L.", "electrons": "The electron is at the standard hydrogen electrode, with H₂ gas at 1 bar calculated in the same method.", "properties": "Charges, spins and Wiberg's bond orders are of ωB97M-V's orbitals in SMD, in intrinsic atomic orbitals that are built on the free atoms' Hartree–Fock orbitals. The frontier levels are that calculation's too, where the lowest empty one is often a diffuse state, and the dipole is about the centre of mass.", "tests": "Of 464 species that were searched again with twice the starts, 13 came out over 14 kJ/mol lower with outer waters, which is 2.5 powers of ten in a constant, and 13 as much higher. The largest fall was 25 kJ/mol. Of 925 searches of outer waters on ions that had several, 1 ended over 25 kJ/mol above their middle one, or the lower of two. Such a stray is left out, but wouldn't be noticed in a complex with a ligand, which nearly always has only one. In 189 reactions with no outer waters, ωB97M-V/def2-QZVPPD was 2.9 kJ/mol from the main method on average (4.2% of their free energies' mean size). In 189 reactions with no outer waters, ωB97M-V by Psi4 was 0.9 kJ/mol from the main method on average (1.3% of their free energies' mean size).", "runs": "The runs below include those on rival forms, whose warnings needn't apply to the forms that are used."}, "doubts": ["Some of these results are doubtful; see the notes after them."], "results": [{"model": "with 12 outer waters", "equation": "[SbOF₃(OH)₂]²⁻ + 2 H⁺ + 2 e⁻ ⇌ [SbF₃(OH)₂]²⁻ + H₂O", "known_error": "Against 76 potentials that were measured, or follow from measured constants, ωB97M-V's values with 12 outer waters were 0.20 V off on average (34% of their mean size), with a mean error of +0.12. The other methods' average misses were: PBE0-D3(BJ) 0.19, r²SCAN-D4 0.31, CCSD(T) 0.08 (on 12). Between like-charged cases that differ only in the ion or the ligand, the 104 changes were off by 35% of their measured mean size, and 96% of the 83 of 0.2 V or more had the right sign. Within one oxidation state, the 46 changes were off by 14% of their measured mean size, and 100% of the 35 of 0.2 V or more had the right sign. The check of ωB97M-V, whose marks were 0.3 V, 50% and 85%, was passed. For the 2 with this case's charges, the mean error was −0.12. For the 2 with this ion, the mean error was +0.01. Too few have this ligand to give an error for those.", "scatter": "Independent searches of one solute's outer waters scatter by about 6 kJ/mol, which here is a standard deviation of about 0.04 in the value.", "standard potential against the hydrogen electrode, in V": {"ωB97M-V": 0.58, "PBE0-D3(BJ)": 0.6, "r²SCAN-D4": 0.46, "CCSD(T)": 0.46}, "agreement": "The 4 methods agree in sign, and span 0.14, or 24% of ωB97M-V's value. They share the structures and the model of the water, whose errors aren't in that spread."}, {"model": "with no outer waters", "equation": "[SbOF₃(OH)₂]²⁻ + 2 H⁺ + 2 e⁻ ⇌ [SbF₃(OH)₂]²⁻ + H₂O", "known_error": "Against 76 potentials that were measured, or follow from measured constants, ωB97M-V's values with no outer waters were 0.47 V off on average (83% of their mean size), with a mean error of +0.43. The other methods' average misses were: PBE0-D3(BJ) 0.36, r²SCAN-D4 0.27, LC-ωPBE-D3(BJ) 0.44, CCSD(T) 0.29 (on 12). Between like-charged cases that differ only in the ion or the ligand, the 104 changes were off by 29% of their measured mean size, and 99% of the 83 of 0.2 V or more had the right sign. Within one oxidation state, the 46 changes were off by 18% of their measured mean size, and 100% of the 35 of 0.2 V or more had the right sign. The check of ωB97M-V, whose marks were 0.3 V, 50% and 85%, was missed. For the 2 with this case's charges, the mean error was −0.19. For the 2 with this ion, the mean error was +0.18. Too few have this ligand to give an error for those.", "standard potential against the hydrogen electrode, in V": {"ωB97M-V": 0.51, "PBE0-D3(BJ)": 0.54, "r²SCAN-D4": 0.39, "LC-ωPBE-D3(BJ)": 0.44, "CCSD(T)": 0.39}, "agreement": "The 5 methods agree in sign, and span 0.15, or 29% of ωB97M-V's value. They share the structures and the model of the water, whose errors aren't in that spread.", "in_another_continuum": {"ωB97M-V in C-PCM": 0.57}}], "change_per_unit_of_pH_V": -0.059, "free_energy's_parts_kJ_per_mol, with H₂ as the reductant": {"ωB97M-V energy in a vacuum": -110.5, "ωB97M-V SMD solvation": -2.4, "B3LYP-D4 nuclear motion, with spin and symmetry": 13.6, "total with no outer waters": -99.2, "ωB97M-V change to the model with outer waters": -13.0, "total with 12 outer waters": -112.2}, "species": [{"species": "[SbOF₃(OH)₂]²⁻", "spin": "singlet", "coordination_number": 6, "shape": "octahedral", "opposite_each_other": ["F and O", "F and OH", "F and OH"], "bonds_to_the_centre": [{"donor": "F", "B3LYP-D4_lengths_Å": [2.01, 2.015, 2.016], "ωB97M-V_bond_orders": [0.42, 0.42, 0.42]}, {"donor": "O", "B3LYP-D4_lengths_Å": [1.889], "ωB97M-V_bond_orders": [0.95]}, {"donor": "OH", "B3LYP-D4_lengths_Å": [2.017, 2.022], "ωB97M-V_bond_orders": [0.56, 0.56]}], "ωB97M-V_charges_e": {"Sb": 2.44, "F, on average": -0.68, "O": -1.24, "OH, on average": -0.57}, "most_positive_proton": {"on": "O", "ωB97M-V_charge_e": 0.393, "B3LYP-D4_bond_length_Å": 0.971}, "ωB97M-V_levels_eV": {"highest filled": -9.695, "lowest empty": 0.487}, "ωB97M-V_dipole_D": 4.74, "ωB97M-V_SMD_solvation_energy_kJ_per_mol": -903.3, "CCSD_T1_diagnostic": 0.0162, "B3LYP-D4_zero_point_energy_kJ_per_mol": 89.6, "symmetry_number": 1, "searched": {"relaxations by the learned potential": 176, "constitutions ranked by DFT": 5, "forms that DFT began to relax": 7}, "B3LYP-D4_harmonic_wavenumbers_cm⁻¹": "165 166 172 207 230 238 248 251 259 273 279 438 438 488 525 540 709 890 923 3771 3776", "B3LYP-D4_atoms_Å": "Sb 0.000 0.000 0.000; F -0.248 0.276 1.975; F 1.923 -0.271 0.543; F 0.470 1.959 0.043; O 0.320 -0.210 -1.849; O -1.956 0.509 -0.049; O -0.356 -1.946 0.393; H -2.232 0.545 -0.979; H -0.545 -2.061 1.338", "its_clusters_with_outer_waters": [{"hydrogen_bonds_given_to_the_outer_waters": 2, "hydrogen_bonds_taken_from_them": 7, "ωB97M-V_charge_on_them_e": -0.45, "B3LYP-D4_bonds_to_the_centre_Å": {"F": [1.992, 2.013, 2.02], "O": [1.903], "OH": [1.989, 1.997]}, "ωB97M-V_chemical_potential_less_that_with_no_outer_waters_kJ_per_mol": -26.4}], "the_first_cluster's_B3LYP-D4_atoms_Å": "Sb 0.000 0.000 0.000; F -0.415 0.045 1.969; F 1.879 0.276 0.689; F -0.147 1.978 0.186; O 0.608 0.086 -1.802; O -1.972 -0.032 -0.264; O 0.203 -1.981 0.150; H -2.238 -0.701 -0.947; H -0.198 -2.375 0.965; O -2.712 -1.827 -2.209; H -2.484 -2.721 -1.913; H -2.008 -1.587 -2.869; O 2.624 -1.499 -2.437; H 2.776 -2.094 -1.671; H 1.857 -0.909 -2.152; O 0.983 -1.539 3.744; H 1.842 -1.633 3.267; H 0.514 -0.855 3.225; O -3.764 1.426 1.159; H -4.616 0.976 1.066; H -3.131 0.875 0.635; O 3.278 -1.558 2.146; H 3.188 -2.274 1.481; H 2.882 -0.796 1.674; O 4.357 0.501 -3.085; H 4.672 0.333 -3.986; H 3.814 -0.294 -2.851; O 1.946 2.027 -3.001; H 1.429 1.358 -2.465; H 2.833 1.615 -3.084; O -0.698 -3.262 2.427; H -0.065 -2.777 3.012; H -0.372 -4.174 2.401; O 2.625 -3.086 -0.109; H 1.697 -2.734 -0.010; H 2.534 -4.045 -0.210; O -0.708 -0.938 -3.814; H -0.244 -0.546 -3.007; H -0.114 -1.673 -4.088; O 0.453 1.242 -5.255; H 1.019 1.575 -4.521; H -0.011 0.476 -4.854; O 1.267 -2.856 -4.382; H 1.055 -3.740 -4.046; H 1.821 -2.438 -3.672"}, {"species": "[SbF₃(OH)₂]²⁻", "spin": "singlet", "coordination_number": 5, "shape": "distorted square pyramidal", "opposite_each_other": ["F and F", "F and OH"], "bonds_to_the_centre": [{"donor": "F", "B3LYP-D4_lengths_Å": [2.151, 2.192, 2.255], "ωB97M-V_bond_orders": [0.37, 0.34, 0.31]}, {"donor": "OH", "B3LYP-D4_lengths_Å": [2.05, 2.155], "ωB97M-V_bond_orders": [0.62, 0.52]}], "ωB97M-V_charges_e": {"Sb": 1.59, "F, on average": -0.78, "OH, on average": -0.63}, "most_positive_proton": {"on": "O", "ωB97M-V_charge_e": 0.375, "B3LYP-D4_bond_length_Å": 0.971}, "ωB97M-V_levels_eV": {"highest filled": -8.505, "lowest empty": 1.185}, "ωB97M-V_dipole_D": 3.25, "ωB97M-V_SMD_solvation_energy_kJ_per_mol": -874.9, "CCSD_T1_diagnostic": 0.017, "B3LYP-D4_zero_point_energy_kJ_per_mol": 74.5, "symmetry_number": 1, "searched": {"relaxations by the learned potential": 176, "constitutions ranked by DFT": 4, "forms that DFT began to relax": 10}, "B3LYP-D4_harmonic_wavenumbers_cm⁻¹": "99 117 128 165 173 199 226 229 242 280 288 334 378 499 687 873 3769 3775", "B3LYP-D4_atoms_Å": "Sb 0.000 0.000 0.000; F -0.484 1.046 1.865; F -1.706 1.091 -0.992; F 0.816 -0.397 -1.950; O 0.972 1.776 -0.324; O 1.851 -0.670 0.877; H 0.767 2.335 0.443; H 2.529 0.022 0.821", "its_clusters_with_outer_waters": [{"hydrogen_bonds_given_to_the_outer_waters": 2, "hydrogen_bonds_taken_from_them": 11, "ωB97M-V_charge_on_them_e": -0.64, "B3LYP-D4_bonds_to_the_centre_Å": {"F": [2.205, 2.208, 2.699], "OH": [2.024, 2.055]}, "ωB97M-V_chemical_potential_less_that_with_no_outer_waters_kJ_per_mol": -48.4}], "the_first_cluster's_B3LYP-D4_atoms_Å": "Sb 0.000 0.000 0.000; F -1.208 1.392 1.216; F -1.146 0.812 -2.305; F 1.565 -1.128 -1.066; O 1.104 1.634 -0.452; O 1.061 -0.406 1.713; H 1.527 2.039 0.351; H 2.006 -0.124 1.690; O -0.141 3.995 -1.277; H -1.074 3.712 -1.185; H 0.344 3.175 -1.029; O 0.039 2.625 3.232; H 0.201 1.833 3.790; H -0.477 2.251 2.478; O 6.088 -1.827 -1.914; H 6.862 -1.622 -1.369; H 5.366 -1.263 -1.544; O 2.333 2.822 1.696; H 2.895 2.040 1.878; H 1.578 2.766 2.331; O 4.061 -0.275 -0.887; H 3.164 -0.688 -0.955; H 3.942 0.580 -1.366; O 0.905 -0.259 -3.612; H 0.122 0.206 -3.229; H 1.301 -0.668 -2.817; O 0.414 0.054 4.298; H 0.642 -0.163 3.356; H 1.219 -0.138 4.801; O 3.728 0.409 1.714; H 3.975 0.153 0.787; H 4.346 -0.052 2.300; O -2.572 2.528 -0.896; H -2.240 2.233 -0.022; H -2.117 1.898 -1.511; O 3.202 2.038 -2.126; H 3.590 2.868 -1.811; H 2.386 1.915 -1.575; O -2.728 -1.260 -2.552; H -2.121 -0.476 -2.471; H -2.374 -1.767 -3.297; O 1.120 -3.095 2.201; H 1.100 -2.120 2.029; H 0.822 -3.186 3.117"}], "notes_on_the_results": {"doubts": ["[SbOF₃(OH)₂]²⁻: In a cluster with outer waters: It has an imaginary wavenumber of 130i cm⁻¹, which was counted as real, so it may not be a minimum."]}, "run_times": ["a search by a learned potential (OrbMol-v2, with a cheap continuum), with single points and forces by B3LYP-D4 in C-PCM water in PySCF, 2 runs (8 to 12 atoms): 91 to 151 s each on 8 vCPUs (AMD EPYC).", "relaxation of the likeliest forms by B3LYP-D4 in C-PCM water, in PySCF (12 atoms): 243 s on 8 vCPUs (AMD EPYC).", "a search by a learned potential (OrbMol-v2, with a cheap continuum), with single points by B3LYP-D4 in C-PCM water in PySCF (3 atoms): 18 s on 8 vCPUs (AMD EPYC).", "relaxation of the likeliest forms by B3LYP-D4 in C-PCM water, in PySCF, 2 runs (3 to 8 atoms): 17 to 208 s each on 4 vCPUs (AMD EPYC).", "vibrations by B3LYP-D4 in C-PCM water, in PySCF, 4 runs (2 to 9 atoms): 5 to 213 s each on 4 vCPUs (AMD EPYC, Intel Xeon).", "def2-TZVPD single points in PySCF, in four functionals in SMD water, and in ωB97M-V also in C-PCM and a vacuum, 8 runs (2 to 9 atoms): 5 to 163 s each on 4 vCPUs (AMD EPYC).", "a search of outer waters by a learned potential (OrbMol-v2, with a cheap continuum), 2 runs (44 to 45 atoms): 608 to 649 s each on 32 vCPUs (AMD EPYC).", "relaxation with outer waters by B3LYP-D4 in C-PCM water, in PySCF, 2 runs (44 to 45 atoms): 568 to 693 s each on 16 vCPUs (AMD EPYC, Intel Xeon).", "vibrations with outer waters by B3LYP-D4 in C-PCM water, in PySCF, 3 runs (44 to 45 atoms): 1,246 to 2,758 s each on 32 vCPUs (AMD EPYC, Intel Xeon).", "def2-TZVPD single points in PySCF, in three functionals in SMD water, 2 runs (44 to 45 atoms): 762 to 807 s each on 16 vCPUs (AMD EPYC, Intel Xeon).", "relaxation by B3LYP-D4 in C-PCM water, in PySCF (2 atoms): 17 s on 4 vCPUs (AMD EPYC)."]}